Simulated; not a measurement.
{"step": "SiHN(CH3)2* → N(CH3)2* + SiH*", "face": "Mo(321)", "about": "Part of a network of reactions for the thermal atomic layer deposition of Mo on itself. The slab was cut from the crystal at rev-vdW-DF2's lattice (a = 3.149 Å), and is 8.2 Å thick, with its lowest 45% of atoms held. It has narrow (110) terraces, between close-packed steps. In rev-vdW-DF2's tests of this slab with Cl, CO and an adatom, a finer k-mesh than the energies' moved an energy of adsorption by up to 0.02 eV (0.9%), a wider cell (where the site was the same) by 0.010 eV (0.5%), and more held layers by 0.007 eV (0.4%), where the percentages are of those energies' mean size.", "method": "Plane-wave PAW DFT in our DFT code. rev-vdW-DF2 made the structures and vibrations, from starts that learned potentials proposed, and r²SCAN+rVV10, optB88-vdW and RPBE are single points on those structures. optB88-vdW is close kin to rev-vdW-DF2, so their agreement shows little, and RPBE has no dispersion, so it binds large fragments too weakly. A star marks what is adsorbed. Each fragment is alone in its cell on a clean face, where a film that grows is crowded and rough. Energies are electronic, with no zero-point energy unless they say so. The slab is Mo66, with its lowest 30 atoms held, in a cell of 1.11 nm² by 25 Å, with a dipole correction. Its k-mesh is 2×2 shifted for structures and 3×3 for energies, which are extrapolated from a Gaussian smearing of 0.2 eV. Each energy had a search for lower electronic states. rev-vdW-DF2's also tested for a magnet, and the other methods have spin only where it found one. Wavenumbers are with the slab held still, so by the reduced mass the stretch of a bond to one of its atoms is too low, by up to about half where that atom is much the lighter. Reactants and products are each at their lowest found, and apart, from runs that aren't among those timed here. Atoms count as bonded within 1.22 times the sum of their covalent radii plus 0.1 Å, and hollows of different stacking aren't told apart.", "search": "The learned potential PET-MAD began 18 scans and 40 guesses with the bonds half made, and refined the lowest, which it also tried at 24 other places. Another learned potential climbed from 32 copies of the lowest tops. DFT tried 3 of the lowest paths, and a lower one may exist. Moves between sites and conformers are taken to be faster than the step. One calculator jumped between all these structures, which is the likely cause of any warning on its trajectory's energy.", "known_errors": ["Against 15 barriers of small molecules on Ru, Rh, Ir and NiAl, derived from measurements (three are those of functionals that match molecular beams, one of them RPBE), the mean absolute error was 0.41 eV (46% of the mean size) in rev-vdW-DF2, 0.50 (55%) in r²SCAN+rVV10, 0.35 (39%) in optB88-vdW and 0.16 (18%) in RPBE. On average rev-vdW-DF2 put the 7 from the gas 0.56 eV (77%) too low, the 5 splittings on the surface 0.29 eV (31%) too low and the 3 recombinations 0.28 eV (22%) too high. In rev-vdW-DF2, 29 differences between them of over 0.2 eV (0.87 on average) were 58% off, and 86% had the right sign. So rev-vdW-DF2 missed our pass mark (0.2 eV and 25%, with differences under 50% off and 85% right in sign). RPBE met it. Trends between faces are barely tested. No measured case had a halogen, a precursor or a large ligand, or was on Mo or a silicide.", "A random 162 steps were searched again on PET-MAD alone, about three times as hard and from another seed. In rev-vdW-DF2 its top was over 0.1 eV lower (about 14% of a typical barrier) in 24, and that much higher in 11. Only 10 of the lower ones were converged saddles that lead to the products, and those were at most 0.5 eV lower.", "As a test of the program alone, VASP made r²SCAN+rVV10 single points on the same structures for 1099 steps of smaller fragments without spin. Its barriers differed from our DFT code's by a mean 0.004 eV (0.6% of their mean size), and by at most 0.03."], "outcome": "The top is a saddle that was converged on DFT's forces, with a negative curvature along its mode. DFT relaxations from its two sides gave the structures before and after it. Those could stop at 0.05 eV/Å, so either may be a shelf and no true minimum.", "top_above_the_reactants_eV": {"rev-vdW-DF2": 0.26, "r²SCAN+rVV10": 0.36, "optB88-vdW": 0.23, "RPBE": 0.23, "range": "0.13 eV, 48% of their mean size (0.13 eV without RPBE)"}, "reaction_energy_eV": {"rev-vdW-DF2": -0.75, "r²SCAN+rVV10": -0.77, "optB88-vdW": -0.77, "RPBE": -0.8, "range": "0.05 eV, 6% of their mean size (0.02 eV without RPBE)", "signs": "agree"}, "rates": {"about": "By transition-state theory, at kT/h over the highest in free energy of the top and the two sides, with no tunnelling, diffusion or count of equivalent paths. Where two fragments meet, a constant is per site, and is to be multiplied by both coverages. The adsorbate's atoms vibrate harmonically on a rigid slab, with imaginary modes and those under 50 cm⁻¹ raised to that, which understates the entropy of what is loosely bound.", "°C": [200, 300, 400], "forward": {"rev-vdW-DF2_zero_point_change_to_the_top_eV": -0.04, "rev-vdW-DF2_prefactor_over_the_top_at_300_°C_per_s": "7.1e+12", "log10_rate_constant_per_s": {"rev-vdW-DF2": [10.5, 11.0, 11.3], "r²SCAN+rVV10": [9.4, 10.1, 10.5], "optB88-vdW": [10.8, 11.2, 11.5], "RPBE": [10.8, 11.2, 11.5], "range": [1.4, 1.1, 1.0], "range_without_RPBE": [1.4, 1.1, 1.0]}}, "backward": {"rev-vdW-DF2_zero_point_change_to_the_top_eV": 0.0, "rev-vdW-DF2_prefactor_over_the_top_at_300_°C_per_s": "3.0e+12", "log10_rate_constant_per_s": {"rev-vdW-DF2": [1.8, 3.6, 5.0], "r²SCAN+rVV10": [0.5, 2.6, 4.0], "optB88-vdW": [1.8, 3.7, 5.0], "RPBE": [1.5, 3.4, 4.8], "range": [1.3, 1.1, 1.0], "range_without_RPBE": [1.3, 1.1, 1.0]}}}, "in_rev-vdW-DF2": {"apart": {"SiHN(CH3)2*": "N to 1 Mo; Si to 5 Mo; H to 1 Mo", "N(CH3)2*": "N to 2 Mo", "SiH*": "Si to 5 Mo; H to 1 Mo"}, "along_the_path": {"before": {"eV_against_the_top_on_the_structures_mesh": -0.22, "parting_N5–Si10_Å": 1.91, "bonded": "N to 1 Mo; Si to 6 Mo; H to 1 Mo"}, "top": {"eV_against_the_top_on_the_structures_mesh": 0.0, "parting_N5–Si10_Å": 2.44, "bonded": "N to 1 Mo; Si to 6 Mo; H to 1 Mo"}, "after": {"eV_against_the_top_on_the_structures_mesh": -1.83, "parting_N5–Si10_Å": 4.07, "bonded": "N to 2 Mo; Si to 6 Mo; H to 2 Mo"}}, "at_the_top": {"bonds_to_the_slab_Å": {"N5–Mo(s)": [2.07], "Si10–Mo(s)": [2.49, 2.61, 2.64, 2.89, 2.91, 3.06], "H11–Mo(s)": [1.91]}, "own_bonds_Å": {"C1–N5": 1.46, "N5–C6": 1.47, "Si10–H11": 1.67}, "bader_charge_e": -0.74, "bader_charges_e": {"C1": 0.31, "N5": -1.11, "C6": 0.3, "Si10": 0.28}, "work_function_eV": {"clean": 4.45, "with_it": 4.07}, "d_band_centre_of_the_bonded_atoms_when_clean_eV": -0.2, "largest_move_of_a_slab_atom_Å": 0.22, "wavenumbers_cm-1": "210i 86 103 116 180 200 226 250 263 281 317 476 610 889 1014 1018 1057 1095 1121 1200 1290 1375 1394 1408 1419 1426 1438 2863 2883 2919 2940 2944 2969", "structure_Å": "C1 0.00 0.00 2.42; H2 0.75 0.13 3.22; H3 -0.99 0.30 2.83; H4 0.24 0.68 1.59; N5 -0.03 -1.38 1.95; C6 -0.14 -2.32 3.08; H7 0.74 -2.25 3.74; H8 -1.04 -2.09 3.67; H9 -0.22 -3.36 2.72; Si10 2.05 -1.73 0.73; H11 1.95 -3.20 1.53; Mo(s) -0.75 -2.14 0.16; Mo(s) 1.12 -1.44 -1.56; Mo(s) 3.20 -3.31 -1.43; Mo(s) 4.10 -0.92 -0.66; Mo(s) 2.12 0.97 -0.70; Mo(s) 1.23 -4.14 0.03"}}, "notes": ["Past the top further bonds part, to give N(CH3)2* + H* + Si*, so the path doesn't end at the equation's products, and any backward rate follows only from detailed balance."], "run_times": ["a search for a fragment's poses with the learned potential PET-MAD (77 atoms): 365 s on 16 vCPUs (AMD EPYC).", "a search for a step's saddles with the learned potential PET-MAD (77 atoms): 314 s on 16 vCPUs (AMD EPYC).", "rev-vdW-DF2 search for a saddle and its ends in our DFT code, with the learned potential PET-MAD choosing the steps (77 atoms): 2,003 s on 16 vCPUs (AMD EPYC).", "rev-vdW-DF2 relaxation of a slab in our DFT code (66 atoms): 29 s on 16 vCPUs (AMD EPYC).", "rev-vdW-DF2 single point on a slab in our DFT code, with a search for lower electronic states, 3 runs (66 to 77 atoms): 16 to 613 s each on 16 vCPUs (AMD EPYC).", "r²SCAN+rVV10 single point on a slab in our DFT code, with a search for lower electronic states, 2 runs (66 to 77 atoms): 117 to 174 s each on 16 vCPUs (AMD EPYC).", "optB88-vdW single point on a slab in our DFT code, with a search for lower electronic states, 2 runs (66 to 77 atoms): 36 to 59 s each on 16 vCPUs (AMD EPYC).", "RPBE single point on a slab in our DFT code, with a search for lower electronic states, 2 runs (66 to 77 atoms): 34 to 53 s each on 16 vCPUs (AMD EPYC).", "searches for saddles and their ends with a learned potential, and not DFT (77 atoms): 19 s on one shared H100.", "rev-vdW-DF2 force constants of an adsorbate by finite differences in our DFT code, 2 runs (77 atoms): 511 to 591 s each on 16 vCPUs (AMD EPYC)."]}